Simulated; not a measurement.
{"molecule": "ZnMe2", "what": "The cross section and rate for the ionisation of dimethylzinc by electrons, with its polarisability, in the gas", "formula": "C2H6Zn", "ligands": {"Me": "methyl"}, "about": "Each species is calculated as one molecule in vacuum, in its lowest form found. Molecules are chosen to fill series, and some have never been made.", "series": ["The ions of MMe2, in the gas", "The ions of ZnMeX, in the gas", "The ions of ZnX2, in the gas", "The ions of ZnCp₂₋ₙMeₙ, in the gas", "The ions of Zn(allyl)₂₋ₙMeₙ, in the gas", "The ions of ZnH₂₋ₙMeₙ, in the gas", "The ions of ZnMe₂₋ₙEtₙ, in the gas", "The ions of ZnMe₂₋ₙ(iPr)ₙ, in the gas", "The ions of ZnMe₂₋ₙ(tBu)ₙ, in the gas", "The ions of ZnMe₂₋ₙ(CF3)ₙ, in the gas", "The ions of ZnMe₂₋ₙ(vinyl)ₙ, in the gas", "The ions of ZnMe₂₋ₙPhₙ, in the gas", "The ions of ZnMe₂₋ₙ(SiH3)ₙ, in the gas", "The ions of ZnMe₂₋ₙ(SiMe3)ₙ, in the gas", "The ions of ZnMe₂₋ₙFₙ, in the gas", "The ions of ZnMe₂₋ₙClₙ, in the gas", "The ions of ZnMe₂₋ₙBrₙ, in the gas", "The ions of ZnMe₂₋ₙIₙ, in the gas", "The ions of ZnMe₂₋ₙ(NCO)ₙ, in the gas", "The ions of ZnMe₂₋ₙ(NH2)ₙ, in the gas", "The ions of ZnMe₂₋ₙ(NHMe)ₙ, in the gas", "The ions of ZnMe₂₋ₙ(NHtBu)ₙ, in the gas", "The ions of ZnMe₂₋ₙ(NMe2)ₙ, in the gas", "The ions of ZnMe₂₋ₙ(NEtMe)ₙ, in the gas", "The ions of ZnMe₂₋ₙ(NEt2)ₙ, in the gas", "The ions of ZnMe₂₋ₙ(OH)ₙ, in the gas", "The ions of ZnMe₂₋ₙ(OMe)ₙ, in the gas", "The ions of ZnMe₂₋ₙ(OEt)ₙ, in the gas", "The ions of ZnMe₂₋ₙ(OiPr)ₙ, in the gas", "The ions of ZnMe₂₋ₙ(OtBu)ₙ, in the gas", "The ions of ZnMe₂₋ₙ(OSiMe3)ₙ, in the gas", "The ions of ZnMe₂₋ₙ(SH)ₙ, in the gas", "The ions of ZnMe₂₋ₙ(SMe)ₙ, in the gas", "The ions of ZnMe₂₋ₙ(O2CH)ₙ, in the gas", "The ions of ZnMe₂₋ₙ(OAc)ₙ, in the gas", "The ions of ZnMe₂₋ₙ(Me-amd)ₙ, in the gas", "The ions of ZnMe₂₋ₙ(dmae)ₙ, in the gas", "The ions of ZnMe₂₋ₙ(dmp)ₙ, in the gas"], "method": {"structure": "The lowest form found of the neutral, a singlet, from starts that the learned potential OrbMol-v2 proposed. It was relaxed in ωB97X-D3(BJ), in PySCF.", "cross_section": "The binary-encounter-Bethe (BEB) model of Kim and Rudd (Phys. Rev. A 50, 3954), a formula with no fitted constant, on the binding and kinetic energies of Hartree–Fock orbitals from PySCF 2.15.1. Those are in def2-TZVP. The level with the largest share (100%) of the orbital that ωB97X-D3(BJ)'s ion lacks is moved to ωB97M-V's vertical ionisation energy, as is any that lies above that, and the others keep Hartree–Fock's energies, which are often too deep. The rates depend strongly on those levels, so they're rougher than the peak. It's the total over all the ions that a collision gives, but leaves out excitation followed by autoionisation. Orbitals of like energies are listed together. Atoms beyond Ne have that basis uncontracted, and SBKJC core potentials, after Huo and Kim (Chem. Phys. Lett. 319, 576). Ionisation from those cores is left out.", "on_G₀W₀'s_levels": "The same sum, on ωB97X-D3(BJ)'s orbitals in that basis, with their binding energies from PySCF's G₀W₀ (density-fitted, by analytic continuation), and with no level moved. Each estimates a band of the photoelectron spectrum, without spin–orbit coupling, though beyond about 20 eV a real band often breaks up into satellites. Levels that DFT puts deeper than 40 eV only keep DFT's energies, and are marked so. A level's make-up is Löwdin's, in the free atoms' orbitals.", "dipole_and_polarisability": "ωB97M-V without its VV10 term, in PySCF, with all electrons in x2c-TZVPPall and diffuse functions. The polarisability is the electronic part alone, from the dipole in small static fields."}, "checks_against_measurements": ["On 13 measured peak cross sections of main-group molecules (etchants, CO2 and halides of Si, Ga, Ge and Sn), BEB on Hartree–Fock's levels is off by a mean of 1.54 Å² (20.6%), and it misses the limits that were set beforehand (20% in values, 50% in their differences, and 85% of those with the right sign). Its mean signed error is -9.8%, and its largest is 3.71 Å². Its differences between related molecules are 38% off, and 10 of the 11 that are clearly not zero have the right sign. On those 13, BEB on G₀W₀'s levels is off by 22.7%, and misses the limits too. On 7 more (alcohols, oxides of nitrogen and C2H2), which are too few to judge, the two are off by 12.5% and 20.6%, or 16.1% and 19.5% with a rough value for SiMe4.", "The rates, and the cross sections away from the peak, aren't checked.", "On 240 measured photoelectron bands up to 20 eV, of 50 small closed-shell molecules with no metal (matched in order), G₀W₀ is off by a mean of 0.24 eV (1.6%) and at most 1.0 eV, which passes the limit of 3% that was set beforehand. On 58 measured first bands of closed shells, many with heavy atoms, G₀W₀ is off by a mean of 0.15 eV (1.3%) and at most 0.5 eV, which passes the limit of 3% that was set beforehand. Radicals' aren't checked.", "On 16 measured polarisabilities (of hydrides, halides, three metallocenes and OsO4), ωB97M-V is off by a mean of 0.31 Å³ (3.6%), which passes the limit of 6% that was set beforehand, as do its trends. It had no case like this one, so this counts as unchecked."], "vertical_ionisation_energy_eV": {"ωB97M-V": 9.5, "PBE0-D3(BJ)": 9.26, "r²SCAN-D4": 9.19, "B2GP-PLYP-D3(BJ)": 9.39, "CCSD(T)": 9.48}, "Hartree–Fock_orbitals_[binding_eV,kinetic_eV,electrons]": [[9.8, 30.6, 2, "moved to the ionisation energy"], [11.7, 33.3, 2], [14.1, 32.3, 4], [14.3, 24.9, 4], [20.5, 265.6, 2], [21.1, 299.3, 8], [24.4, 32.9, 2], [24.8, 49.8, 2], [105.7, 151.2, 6], [157.9, 79.2, 2], [304.3, 435.9, 4]], "BEB_cross_section_Å²": {"10 eV": 0.0751, "12 eV": 0.417, "15 eV": 1.3, "20 eV": 3.35, "30 eV": 6.19, "50 eV": 8.53, "70 eV": 9.05, "100 eV": 8.87, "200 eV": 7.26, "500 eV": 4.52, "1000 eV": 2.85}, "its_peak": {"eV": 76, "Å²": 9.07}, "BEB_rate_coefficient_for_Maxwellian_electrons_m³_per_s": {"kT = 2 eV": {"value": 2.3e-16, "with_the_methods'_highest_and_lowest_ionisation_energies": [2.3e-16, 2.7e-16]}, "kT = 3 eV": {"value": 1.9e-15, "with_the_methods'_highest_and_lowest_ionisation_energies": [1.9e-15, 2e-15]}, "kT = 5 eV": {"value": 1.2e-14, "with_the_methods'_highest_and_lowest_ionisation_energies": [1.2e-14, 1.3e-14]}, "kT = 10 eV": {"value": 6.3e-14, "with_the_methods'_highest_and_lowest_ionisation_energies": [6.3e-14, 6.4e-14]}}, "on_G₀W₀'s_levels": {"G₀W₀_levels_[binding_eV,kinetic_eV,electrons,make-up]": [[9.5, 31.8, 2, "89% C 2p"], [11.4, 43.8, 2, "55% C 2p, 33% Zn 4s"], [13.4, 49.1, 4, "53% C 2p, 37% H 1s"], [13.7, 25.5, 4, "59% C 2p, 38% H 1s"], [16.5, 276.3, 6, "91% Zn 3d"], [16.7, 304.6, 4, "100% Zn 3d"], [21.6, 33.9, 2, "54% C 2s, 43% H 1s"], [21.8, 40.1, 2, "51% C 2s, 38% H 1s"], [90.1, 150.6, 6, "100% Zn 3p", "DFT's"], [137.4, 78.8, 2, "99% Zn 3s", "DFT's"], [278.6, 435.5, 4, "99% C 1s", "DFT's"]], "BEB_cross_section_Å²": {"10 eV": 0.0665, "12 eV": 0.419, "15 eV": 1.42, "20 eV": 3.55, "30 eV": 6.6, "50 eV": 9.09, "70 eV": 9.68, "100 eV": 9.56, "200 eV": 7.96, "500 eV": 5.04, "1000 eV": 3.2}, "its_peak": {"eV": 78, "Å²": 9.72}, "BEB_rate_coefficient_for_Maxwellian_electrons_m³_per_s": {"kT = 2 eV": 2.4e-16, "kT = 3 eV": 2e-15, "kT = 5 eV": 1.3e-14, "kT = 10 eV": 6.7e-14}, "agreement": "Its first level, at 9.54 eV, is within 1% of ωB97M-V's vertical ionisation energy. Its peak is 7% above that on Hartree–Fock's levels, and its rate at kT = 3 eV is 5% above theirs."}, "in_ωB97M-V": {"dipole_moment_D": 0.0, "mean_polarisability_Å³": 7.84}, "atoms_in_ωB97X-D3(BJ)_Å": "Zn 0.000 0.000 0.000; C 0.204 0.796 -1.761; H 0.842 1.684 -1.725; H 0.658 0.092 -2.465; H -0.762 1.099 -2.175; C -0.204 -0.795 1.762; H -1.202 -0.606 2.170; H -0.062 -1.879 1.727; H 0.525 -0.388 2.468", "run_times": ["ωB97X-D3(BJ) relaxations of a neutral species, with its vibrations, and its single points in four functionals and with spin–orbit coupling, and its ions at that structure, its Hartree–Fock orbitals and its dipole in small fields, in PySCF (9 atoms): 308 s on 4 vCPUs (AMD EPYC).", "ωB97X-D3(BJ) single points of a neutral and its cation, with the neutral's Hartree–Fock orbitals and G0W0 levels, in PySCF (9 atoms): 42 s on 4 vCPUs (Intel Xeon)."]}